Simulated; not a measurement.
{"formula": "LiBa4Tl3", "space_group": "R-3m", "property": "relaxed structure and formation energy", "method": {"name": "r²SCAN", "program": "our DFT code", "known_error": "On alloys and other crystals with few anions or none in our tests, it missed measured formation enthalpies by 0.05 eV per atom and volumes by 1.5% on average. Its competing phases and elements may have used any of our builds. Put on one zero, their energies agreed within 0.13 meV per atom in nine of ten, but about one magnetic run in fifty ended in another state."}, "notes": ["A learned potential took the relaxation's first steps, and DFT finished it. No distortion of lower symmetry was looked for, except any that an order of spins or orbitals brings, so the crystal may be unstable against one.", "The values with spin–orbit coupling rest on a further run, with no atom moved and the spins started along c. All the others leave it out. In our tests on six compounds, our DFT code and VASP differed by 0.01 eV per atom on average in the coupling's effect on the formation energy.", "The hull is built from a list of measured and predicted phases of these elements, in the same method. Most of those were relaxed by a learned potential and then loosely by DFT, which in a few left the potential's cell as it was.", "Without spin–orbit coupling, which lowers free atoms of Tl, Pb, Bi and Po, the cohesive energy is too high.", "The states at the Fermi level are averaged over about 0.1 eV.", "A label such as Ba1 counts that element's sites, in the structure's order.", "The formation energy is relative to bcc Li, bcc Ba and hcp Tl.", "Our list of phases has no other structure of this formula, so none was compared."], "caution": "Some of these results are doubtful; see the notes after them.", "structure": {"cell": {"a": 6.058, "c": 29.908}, "sites": [["Li", "3a", 0, 0, 0], ["Ba", "6c", 0, 0, 0.1279], ["Ba", "6c", 0, 0, 0.3783], ["Tl", "3b", 0, 0, 0.5], ["Tl", "6c", 0, 0, 0.2533]], "relaxed_in": "r²SCAN", "before_relaxation": {"source": "a calculated one from the Alexandria database", "space_group": "R-3m", "cell": {"a": 6.093, "c": 29.763}, "sites": [["Li", "3a", 0, 0, 0], ["Ba", "6c", 0, 0, 0.1268], ["Ba", "6c", 0, 0, 0.3773], ["Tl", "3b", 0, 0, 0.5], ["Tl", "6c", 0, 0, 0.2522]]}}, "values": {"formation_energy_eV_per_atom": -0.41, "energy_above_hull_meV_per_atom": 18, "cohesive_energy_eV_per_atom": 2.41, "band_gap_eV": 0.0, "states_at_fermi_level_per_eV_per_atom": 0.6, "unenhanced_sommerfeld_coefficient_mJ_per_K2_per_mol_of_atoms": 1.41, "density_g_per_cm3": 6.13, "volume_Å3_per_atom": 39.61, "magnetic_order": "antiferromagnetic", "kind_of_order_is_decided_in_this_method": true, "net_moment_μB_per_formula_unit": 0.0, "formation_energy_with_spin_orbit_eV_per_atom": -0.451, "band_gap_with_spin_orbit_eV": 0.0, "states_at_fermi_level_with_spin_orbit_per_eV_per_atom": 0.76, "dimensions_of_bonding": 3, "is_polar": false, "nearest_neighbours_Å": {"Ba–Tl": 3.64, "Li–Ba": 3.75}, "neighbours": {"Li": "8 Ba (6 at 3.75 and 2 at 3.82 Å)", "Ba1": "7 Tl (3 at 3.68, 1 at 3.75 and 3 at 3.78 Å), 1 Li at 3.82 Å and 6 Ba (3 at 4.20 and 3 at 4.29 Å)", "Ba2": "5 Tl (1 at 3.64, 3 at 3.65 and 1 at 3.74 Å), 3 Li at 3.75 Å and 6 Ba (3 at 4.29 and 3 at 4.41 Å)", "Tl1": "8 Ba (2 at 3.64 and 6 at 3.68 Å) [cube]", "Tl2": "8 Ba at 3.65 to 3.78 Å"}, "lowest_mixture_of_other_formulas": [{"formula": "Ba2Tl", "space_group": "Pnma", "share_of_atoms": 0.462, "formation_energy_eV_per_atom": -0.411, "structure_is_by_analogy": true}, {"formula": "BaTl", "space_group": "Cmcm", "share_of_atoms": 0.385, "formation_energy_eV_per_atom": -0.531, "structure_is_by_analogy": true}, {"formula": "Li13Tl3", "space_group": "Fd-3m", "share_of_atoms": 0.154, "formation_energy_eV_per_atom": -0.218, "structure_is_by_analogy": true}], "energy_above_that_mixture_meV_per_atom": 18}, "notes_on_the_results": {"notes": ["The relaxed crystal is itself among the listed phases, one from Alexandria.", "DFT often gives a metal weak moments that the real one lacks, so this one's may not be real.", "Spin–orbit coupling's change in the states at the Fermi level is so large that it may come from a sharp peak in the density of states, and is then unreliable."]}, "run_times": {"relaxation_and_ground_state": ["The learned potential PET-MAD, first guess at the structure, which DFT may not use (8 atoms): 11 s on 4 vCPUs (Intel Xeon).", "Our DFT code, r²SCAN single point, 6 runs (8 atoms): from 11 s (108 k-points, light settings) to 49 s (108 k-points, spin-polarised, light settings) on 4 vCPUs (Intel Xeon), summing to 2.4 min.", "Our DFT code, r²SCAN single point, 6 runs (16 atoms, spin-polarised, light settings): from 12 s to 26 s (both of those: 64 k-points) on 16 vCPUs (Intel Xeon), summing to 1.8 min.", "Our DFT code, r²SCAN relaxation, 3 runs (spin-polarised): from 22 s (8 atoms, 108 k-points, 5 steps) to 44 s (16 atoms, 128 k-points, 4 steps) on 16 vCPUs (Intel Xeon), summing to 1.8 min.", "Our DFT code, r²SCAN single point with band energies (16 atoms, 128 k-points, bands at 59 k-points, spin-polarised): 38 s on 16 vCPUs (Intel Xeon).", "Our DFT code, r²SCAN single point with density of states (16 atoms, 49 k-points, 392-point k-mesh for the density of states, spin-polarised): 29 s on 16 vCPUs (Intel Xeon).", "Our DFT code, r²SCAN+SOC single point with density of states (16 atoms, 49 k-points, 392-point k-mesh for the density of states): 86 s on 16 vCPUs (Intel Xeon).", "Together these used 1.8 vCPU-hours."]}}